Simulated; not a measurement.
{"formula": "Cs2AgCrCl6", "space_group": "Fm-3m", "property": "altermagnetism and spin splitting", "method": {"name": "r²SCAN+U+rVV10 (U = 1 eV on Cr)", "program": "dft", "known_error": "Its classing of a given order agreed with a second analysis for all 137 antiferromagnets in our tests, so it is as sure as the calculated order and structure."}, "notes": ["The remaining notes are on the crystal's structure and ground state.", "In our tests on five chlorides and bromides, the gap in r²SCAN with a U was up to 1.5 eV too narrow.", "r²SCAN+U+rVV10 can choose the wrong magnetic order, or give one to a crystal that really has none."], "structure": {"cell": {"a": 10.147}, "sites": [["Cs", "8c", 0.25, 0.25, 0.25], ["Ag", "4a", 0, 0, 0], ["Cr", "4b", 0.5, 0.5, 0.5], ["Cl", "24e", 0.2658, 0, 0]], "relaxed_in": "r²SCAN+U+rVV10 (U = 1 eV on Cr)", "starting_structure": "a calculated one from the Alexandria database"}, "values": {"is_altermagnet": false, "largest_spin_moment_within_a_sphere_μB": 2.8}, "ground_state": {"method": "r²SCAN+U+rVV10", "program": "dft", "energy_above_hull_meV_per_atom": 0, "magnetic_order": "antiferromagnetic"}, "notes_on_the_results": {"notes": ["In the calculated order, spins are opposed in 2/3 of the Cr–Cr pairs at 7.17 Å and in none at 10.15 Å. The real crystal's pattern can be another.", "It isn't an altermagnet, since a translation takes one spin's atoms to the other's, which makes the two spins' bands the same at every k-point. None of the orders that were searched is one."]}}